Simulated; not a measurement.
{"material": "A free film of tetragonal (P4₂/nmc) HfO2 with (100) faces, 4 layers of cations thick, at its crystal's own lattice, bare", "series": ["A free film of tetragonal (P4₂/nmc) HfO2 with (100) faces, at its crystal's own lattice, bare. What changes is the thickness.", "A free film of HfO2 with faces that come from the fluorite cube's {110}, 4 layers of cations thick, at its crystal's own lattice, bare. What changes is the phase and its face.", "A free film of a compound in the phase tetragonal (P4₂/nmc) with (100) faces, 4 layers of cations thick, at its crystal's own lattice, bare. What changes is the compound."], "method": "Plane-wave PAW DFT in VASP 6.6.1, with static nuclei and a 600 eV cutoff, on a neutral periodic film of Hf8O16 with 14 Å of vacuum and a dipole correction. It was cut from the crystal's r²SCAN+rVV10 structure (indexed on a cell of 3.565, 3.565 and 5.157 Å at 90.0°, 90.0° and 90.0°), with a face of 5.157 × 7.131 Å at 90.0°. Energies are on a 2×1 k-mesh that is shifted off Γ. Levels are on a 2×2 one with Γ, which can miss a band's edge, and so are HSE06's energies, as differences from r²SCAN+rVV10's. One-shot HSE06 is HSE06's energy and levels on r²SCAN+rVV10's orbitals, without self-consistency. There is no vibrational energy, substrate or electrode. The learned potential PET-MAD, with an electrostatic term of ours, relaxed 209 arrangements of a face on 1 cut between the layers of cations, with the inside held, and then 16 whole films. It also relaxed 11 starts made from the forms that like films take at another thickness or strain, in a smaller cell or in a like compound. With steps from PET-MAD, r²SCAN+rVV10 relaxed 2 structures, and this is the lowest. The others ended +0.00 eV from it. One that only DFT keeps may have little or no barrier against leaving its phase. No larger cell was searched, and no other phase unless this film or a like one fell into it. Every atom was free, with no symmetry. The other functionals' values are single points on that structure and on its crystal's. Quantum ESPRESSO's are from its version 7.5, on PseudoDojo's norm-conserving files at 90 Ry. By our own marks, a film keeps its phase if at most a twentieth of its middle layers' bonds break, as few are new, and as vectors they lie within 0.3 Å of the crystal's on average, and keep 40% of the differences between their lengths. A bond that moves by over 1.2 Å counts as broken.", "known_errors": ["r²SCAN+rVV10's bare surface energies, as means over Wulff shapes, against 17 measured on oxides, nearly all by calorimetry on powders: 28% off on average (our mark is 25%), and 7 are too large in size; the changes between them are 79% off (mark 50%), and 37 of 49 go the right way. This missed our marks. The measurements disagree too: monoclinic ZrO2 has 3.45 J/m² by its heat of solution (Radha et al., 2009), and 1.93 by that of adsorbing water (Drazin and Castro, 2015).", "r²SCAN+rVV10's shifts of the outer atoms, against 18 from diffraction on TiO2, Al2O3, MgO and ZnO: 64% off on average (our mark is 40%), and 12 are too large in size; 16 of 18 have the right sign. This missed our marks.", "The crystals' ionisation energies in HSE06, one-shot or self-consistent, against 9 from photoemission on oxides and GaN: 7% off on average (our mark is 10%), and 3 are too large in size; the changes between them are 71% off (mark 50%), and 24 of 27 go the right way. This missed our marks.", "A search with twice the effort, from another seed, found a lower form, by over 0.02 J/m², in 0 of 40 bare films that keep their phase. The largest gain was 0.00 J/m², or 0% of their mean surface energy.", "The records give the forms so found, but a film with no such start may have missed as much.", "In PBEsol, Quantum ESPRESSO's energies for each area differ from VASP's by 1.1% on average, in 82 of our bare films.", "On average over the 348 of our bare HfO2 films that had both, one-shot HSE06 differs from self-consistent HSE06 by 0.3% in the energy for each area, +0.05 eV (+0.6%) in the ionisation energy and +0.13 eV (+2.5%) in the gap.", "Another code, our DFT code, with its own PAW files, puts the polar, antipolar and tetragonal crystals' r²SCAN+rVV10 energies over the monoclinic's within 2.1 meV per cation of VASP's, and within 3.5%."], "doubts": ["Some of these results are doubtful; see the notes after them."], "thickness_at_the_crystal's_density_nm": 0.71, "r²SCAN+rVV10_phase": "Of the 32 bonds that its middle has as cut, it has broken 4, and it has made 0 new. As vectors they lie 0.51 Å from the crystal's, and have 128% of the differences between their lengths. The coordination there is 6.5. So it has left its phase, as it was cut.", "energies": {"about": "The film's energy over that of its crystal, for the area of its two faces, so it's their mean.", "excess_energy_J_per_m2": {"r²SCAN+rVV10": 1.528, "r²SCAN": 1.269, "PBEsol": 1.153, "LDA": 1.383, "one-shot HSE06": 1.12, "HSE06": 1.113, "PBEsol in Quantum ESPRESSO": 1.169, "spread_as_percent_of_the_main_value": 27}, "the_compound's_usual_phase": "monoclinic (P2₁/c)", "the_film's_energy_over_that_phase's_crystal_meV_per_cation": {"r²SCAN+rVV10": 1004.5, "r²SCAN": 875.5, "PBEsol": 796.6, "LDA": 908.1, "one-shot HSE06": 797.9, "HSE06": 793.4}, "its_own_crystal's_part_of_that_meV_per_cation": {"r²SCAN+rVV10": 127.8, "r²SCAN": 147.5, "PBEsol": 134.8, "LDA": 114.6, "one-shot HSE06": 155.5, "HSE06": 154.7}}, "r²SCAN+rVV10_stress": {"about": "The film's stress beyond its crystal's, as the mean of its two faces. It's positive where a face would shrink, and x is along the cell's first axis.", "excess_stress_N_per_m": {"xx": -4.05, "yy": 7.83, "xy": -0.02}}, "levels_eV": {"the_top's_vacuum_over_the_bottom's": {"r²SCAN+rVV10": 0.0, "r²SCAN": 0.0, "PBEsol": 0.0, "LDA": 0.0, "HSE06": 0.0}, "about_the_edges": "Against the vacuum beside each face. The film's own edges are its last filled and first empty levels, wherever in the film they lie.", "the_film's_own_edges": {"r²SCAN+rVV10": {"top": {"ionisation_energy": 6.06, "electron_affinity": 1.84}, "bottom": {"ionisation_energy": 6.06, "electron_affinity": 1.84}, "gap": 4.22}, "one-shot HSE06": {"top": {"ionisation_energy": 6.82, "electron_affinity": 1.42}, "bottom": {"ionisation_energy": 6.82, "electron_affinity": 1.42}, "gap": 5.4}, "HSE06": {"top": {"ionisation_energy": 6.77, "electron_affinity": 1.47}, "bottom": {"ionisation_energy": 6.77, "electron_affinity": 1.47}, "gap": 5.29}}}, "r²SCAN+rVV10_structure": {"about": "Coordinations are Hoppe's effective ones, with their weighted bond lengths. An anion's charge is Bader's, with its hydrogens'. A face's anions are those down to 1.2 Å under its outer layer of cations.", "space_group_within_0.05_A": "P2_1/m", "its_cut_leaves_two_like_faces": true, "the_crystal": {"coordination": 6.8, "bond_A": 2.143, "bader_charge_e": 2.67, "anions": ["8 O on 4 cations at 2.21 Å, -1.34 e"]}, "layers_of_cations_from_the_top": {"coordination": [5.6, 6.5, 6.5, 5.6], "bond_A": [2.1, 2.119, 2.119, 2.1], "bader_charge_e": [2.6, 2.62, 2.62, 2.6]}, "spacings_between_them_A": [1.113, 2.599, 1.113], "their_changes_from_the_crystal's_percent": [-37.6, 45.8, -37.6], "each_face's_anions_and_any_foreign_ones_inside": {"top": ["4 O on 3 cations at 2.13 Å, -1.31 e"], "bottom": ["4 O on 3 cations at 2.13 Å, -1.31 e"]}, "cell_A": [[5.157, 0.0, 0.0], [0.0, 7.131, 0.0], [0.0, 0.0, 19.6]], "fractional_positions": {"O": "0.3196 0.9997 0.6439; 0.3196 0.4997 0.6439; 0.8531 0.4996 0.6410; 0.8531 0.9996 0.6410; 0.3745 0.2497 0.5516; 0.3745 0.7497 0.5516; 0.8547 0.7496 0.5432; 0.8547 0.2496 0.5432; 0.6448 0.9996 0.4568; 0.6448 0.4996 0.4568; 0.1250 0.4995 0.4484; 0.1250 0.9995 0.4484; 0.6464 0.7496 0.3590; 0.6464 0.2496 0.3590; 0.1799 0.7495 0.3561; 0.1799 0.2495 0.3561", "Hf": "0.0989 0.7496 0.6231; 0.0989 0.2496 0.6231; 0.5889 0.4996 0.5663; 0.5889 0.9996 0.5663; 0.9106 0.7496 0.4337; 0.9106 0.2496 0.4337; 0.4006 0.9996 0.3769; 0.4006 0.4996 0.3769"}}, "notes_on_the_results": {"doubts": ["This film has left the phase that it was cut from, so its values are those of what it became, and its energy for each area isn't that phase's surface energy. "]}, "run_times": ["a search of the faces with the learned potential PET-MAD, 2 runs (24 atoms): 180 to 262 s each on 16 vCPUs (AMD EPYC).", "relaxations with the learned potential PET-MAD, 3 runs (24 atoms): 29 to 57 s each on 8 vCPUs (AMD EPYC, Intel Xeon).", "a film's PBEsol single point in Quantum ESPRESSO (24 atoms): 159 s on 8 vCPUs (Intel Xeon).", "a crystal's PBEsol single point in Quantum ESPRESSO (12 atoms): 69 s on 8 vCPUs (Intel Xeon)."]}